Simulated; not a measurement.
{"formula": "Zr5Zn3", "space_group": "I4/mcm", "property": "magnetic ground state among collinear orders", "method": {"name": "r²SCAN", "program": "dft", "known_error": "On metals with no moment on V to Ni or in an f shell in our tests, it told rightly whether a magnet has a net moment or is an antiferromagnet in 4 of 7, gave moments to 7 of 18 that have no magnetic order, and made weak magnets' moments several times too large. Its competing phases and elements may have used any of our builds. Put on one zero, their energies agreed within 0.13 meV per atom in nine of ten, but about one magnetic run in fifty ended in another state."}, "notes": ["The moments are spins alone, and a site's is that within a sphere whose radius is about 0.4 of its atom's shortest bond.", "A label such as Zr2 counts that element's sites, in the structure's order.", "r²SCAN can give a metal moments that are too large, or that the real one lacks, and can choose the wrong order."], "caution": "Some of these results are doubtful; see the notes after them.", "structure": {"cell": {"a": 11.013, "c": 5.238}, "sites": [["Zr", "4b", 0, 0.5, 0.25], ["Zr", "16k", 0.0824, 0.2185, 0], ["Zn", "4a", 0, 0, 0.25], ["Zn", "8h", 0.1629, 0.6629, 0]], "relaxed_in": "r²SCAN", "starting_structure": "a calculated one from the Alexandria database"}, "values": {"magnetic_order": "ferromagnetic", "kind_of_order_is_decided_in_this_method": true, "net_moment_μB_per_formula_unit": 3.2, "magnetisation_T": 0.23, "site_moments_μB": {"Zr2": 0.44}, "spin_polarisation_at_fermi_level_percent": -11, "list_of_orders": [{"order": "parallel spins", "energy_meV_per_magnetic_atom": 0}, {"order": "spins opposed in none of the Zr2–Zr2 pairs at 3.10 Å, none at 3.19 Å and half at 3.37 Å", "energy_meV_per_magnetic_atom": 8.0}, {"order": "spins opposed in none of the Zr2–Zr2 pairs at 3.10 Å, none at 3.19 Å and all at 3.37 Å", "energy_meV_per_magnetic_atom": 14.0}, {"order": "spins opposed in half of the Zr2–Zr2 pairs at 3.10 Å, none at 3.19 Å and half at 3.37 Å (0.2 to 0.5 μB on Zr)", "energy_meV_per_magnetic_atom": 26}, {"order": "spins opposed in all of the Zr2–Zr2 pairs at 3.10 Å, none at 3.19 Å and none at 3.37 Å (0.3 μB on Zr)", "energy_meV_per_magnetic_atom": 45}]}, "ground_state": {"method": "r²SCAN", "program": "dft", "energy_above_hull_meV_per_atom": 30}, "notes_on_the_results": {"notes": ["By their coarse meshes of k-points, the list's energies can be several meV off.", "The polarisation is averaged over about 0.1 eV, and is negative since it favours the minority spin.", "Another structure of this formula, one from Alexandria in space group P4/mmm, lies 16 meV per atom below the crystal.", "This is the lowest state found from 12 collinear starts. The list's distances and energies, per magnetic atom, are from rougher runs with fewer k-points, on the structure relaxed from parallel spins. With the two compared states relaxed and with the full k-points, the best other state lies 7.4 meV per magnetic atom higher. The list leaves out further states, from +30 up. The atoms that count as magnetic here are 4/5 of the Zr."]}}